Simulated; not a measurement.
{"formula": "YCo2GeB", "space_group": "I4mm", "property": "orbital make-up of the electronic states", "method": {"name": "r²SCAN, with Löwdin's projections of the states", "program": "our DFT code", "known_error": "In our tests on 61 crystals, our DFT code and VASP agreed within 0.05 eV on a centre and 1 point on a share nine times in ten, but another choice of orbitals often changes a share by 10 to 60% of itself, and typically moves a centre by 0.1 eV, or by 0.3 for an early metal's d and 0.7 for a metal's p."}, "notes": ["Our DFT code projects the states on free atoms' orbitals, made orthogonal by Löwdin's method, and our own script averages over energy, so counts and shares are approximate.", "A shell's centre is the mean energy of the middle 80% of its filled states, over all its element's atoms, and its marks are the means around their 10% and 90% points. Its count includes its share of the bonds, so a formally empty shell has one too.", "Energies are from the Fermi level, and states are counted down to −12 eV, or −17 for Y 4d, Ge 4s, Ge 4p and B 2p. A shell may have gaps between its marks, so its centre is a mean and needn't be a level. Weight in a distant band can pull a mark far out, and the centre too.", "Densities of states are of both spins, and are converged to about 5%, except beside narrow peaks and in dips. Those at the Fermi level are averaged over about 0.1 eV, so beside a steep edge they take in its tail.", "The rest of the states lies in shells that aren't named, such as most elements' outer s, or in no orbital, as between the atoms. Most metals' empty p shells aren't projected on, so their neighbours' counts and shares take in part of that weight.", "The d shell of Y is wide enough to take in part of the neighbours' states, so its weight in the filled states and at the Fermi level can be too high.", "The remaining notes are on the crystal's structure and ground state.", "r²SCAN puts the magnetic metals Cr, Fe and Co too low in energy beside many of their compounds, so one that has been made can seem unstable, most of all where that element is among its competing phases."], "values": {"filled_shells": {"Y 4d": {"electrons_per_atom": 2.1, "centre_eV": -3.09, "lower_mark_eV": -8.4, "upper_mark_eV": -0.4}, "Co 3d": {"electrons_per_atom": 7.9, "centre_eV": -2.01, "lower_mark_eV": -3.9, "upper_mark_eV": -0.8}, "Ge 4s": {"electrons_per_atom": 1.3, "centre_eV": -9.42, "lower_mark_eV": -10.7, "upper_mark_eV": -5.1}, "Ge 4p": {"electrons_per_atom": 3.0, "centre_eV": -3.51, "lower_mark_eV": -6.0, "upper_mark_eV": -1.2}, "B 2p": {"electrons_per_atom": 2.6, "centre_eV": -3.42, "lower_mark_eV": -5.5, "upper_mark_eV": -1.6}}, "states_at_the_fermi_level_per_eV_per_atom": 0.47, "mean_states_per_eV_per_atom_in_ranges_from_the_fermi_level": {"−1.5 to 0 eV": 1.0, "−0.3 to 0 eV": 0.48, "0 to 0.3 eV": 0.4, "0 to 1.5 eV": 0.58}, "shares_at_the_fermi_level_percent": {"Co 3d": 47, "Y 4d": 29, "Ge 4p": 11, "B 2p": 4, "Ge 4s": 1, "the rest": 8}, "states_at_the_fermi_level_per_eV_per_atom_of_its_element": {"Y 4d": 0.69, "Co 3d": 0.55, "Ge 4s": 0.015, "Ge 4p": 0.27, "B 2p": 0.097}}, "structure": {"cell": {"a": 3.716, "c": 9.754}, "sites": [["Y", "2a", 0, 0, 0], ["Co", "4b", 0, 0.5, 0.2235], ["Ge", "2a", 0, 0, 0.3631], ["B", "2a", 0, 0, 0.6366]], "relaxed_in": "r²SCAN", "starting_structure": "a calculated one from the Open Quantum Materials Database"}, "ground_state": {"method": "r²SCAN", "program": "our DFT code", "energy_above_hull_meV_per_atom": 68, "magnetic_order": "none"}, "notes_on_the_results": {"notes": ["Within 1.5 eV of the Fermi level the density of states, per eV and atom and averaged over about 0.1 eV, is highest (1.73) at −1.30 eV. It stays above half of that from −2.12 to −0.78 eV, which reaches beyond those 1.5 eV. Within 1.5 eV of the Fermi level it is lowest (0.36) at the upper end of that range."]}, "run_times": {"this_property": ["Our DFT code, r²SCAN single point with density of states (5 atoms, 10×10×10 k-mesh, 19×19×19 k-mesh for the density of states): 41 s on 4 vCPUs (AMD EPYC)."]}}